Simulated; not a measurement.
{"material": "amorphous Si₀.₉Ta₀.₁O₁.₇₆N₀.₂ on InAs", "family": "amorphous insulators on silicon, germanium and other cubic channels", "design": {"channel": "InAs", "host": "Si", "guest": "Ta", "share": 0.1, "nitrogen": 0.1}, "what": "one cell of amorphous Si₀.₉Ta₀.₁O₁.₇₆N₀.₂", "formula": "Ta4N8O68Si35", "method": "Quenched from the melt with the learned potential PET-MAD, which also gave the vibrations, and relaxed with its cell in r²SCAN (our DFT code). The gap with vibrations is from one snapshot, so its difference from the gap at rest is noisy. A gap is at Γ. It passes over one filled level for every 20 anions, and up to as many empty ones that are spread over fewer than ten atoms. The optical permittivity is from r²SCAN in VASP.", "check_against_measurements": {"summary": "This method failed its check, against internal photoemission from one group on 12 channels and photoemission from seven groups on silicon. Between channels, a change in the insulator's conduction edge over the channel's valence edge was 0.68 eV off (root mean square), where 0.5 was allowed and predicting no change gives 0.70. A change of insulator was 0.69 eV off for electrons, against 0.64, and 0.87 for holes, against 0.92. Without silica, both were about twice as far off as predicting no change. Against internal photoemission, the conduction edges of insulators other than silica lay 0.5 eV too low on silicon, on average, and 0.5 eV too high on germanium. Barriers for holes were 0.7 eV too high on average, and Al₂O₃'s and HfO₂'s on silicon 0.9 to 2.3 eV too high. Nine of the alloy channels weren't compared, SiGe among them. The channel's gap, which the barrier for electrons subtracts, is unchecked, as are the density, the permittivity and the bonds.", "properties": {}}, "caveats": ["By our own rule, a cell is partly crystallised if its cations' strongest Bragg peak is over half a perfect crystal's. Glassy ones have 0.15 to 0.4 of it, and some lie between.", "The hybrid's gaps of these glasses can miss those of real films by about 2 eV either way. Silica's is 9.9 eV against a measured 8.9 (Afanas'ev and Stesmans, 2000)."], "quench_ps": 13.8, "partly_crystallised": false, "density_g_cm3": 2.881, "optical_permittivity_zz": 2.432, "gap_ev": {"r2scan": 5.075, "hse06": 6.1, "dielectric_dependent_pbe0": 8.372, "dielectric_dependent_pbe0_with_vibrations": 8.151}, "cations": {"Si": {"anions_around": 4.029, "median_bond_angstrom": 1.63}, "Ta": {"anions_around": 4.75, "median_bond_angstrom": 1.927}}, "largest_force_left_ev_angstrom": 0.024, "structure_from_learned_potential": {"lattice_angstrom": [[11.888, 0.0, 0.0], [0.0, 11.888, 0.0], [0.0, 0.0, 11.888]], "sites_fractional": [["N", 0.8411, 0.2632, 0.5806], ["Si", 0.152, 0.8962, 0.1151], ["Ta", 0.0563, 0.2431, 0.0871], ["O", 0.058, 0.12, 0.9879], ["O", 0.8724, 0.3298, 0.8072], ["N", 0.628, 0.336, 0.5157], ["O", 0.7082, 0.7317, 0.3613], ["Si", 0.9143, 0.186, 0.3079], ["O", 0.1331, 0.4727, 0.2631], ["O", 0.2565, 0.9471, 0.1864], ["N", 0.6985, 0.8364, 0.6606], ["O", 0.1367, 0.0128, 0.5661], ["O", 0.734, 0.5718, 0.1851], ["O", 0.5242, 0.7565, 0.5792], ["O", 0.7348, 0.7226, 0.0218], ["Si", 0.6378, 0.4549, 0.603], ["O", 0.3687, 0.6233, 0.7097], ["O", 0.9703, 0.3417, 0.0052], ["O", 0.9627, 0.4456, 0.6257], ["O", 0.9217, 0.0397, 0.5141], ["Si", 0.9536, 0.9466, 0.2665], ["Si", 0.0137, 0.5505, 0.5548], ["Si", 0.3979, 0.4585, 0.2594], ["O", 0.3985, 0.3038, 0.5427], ["Si", 0.9001, 0.1363, 0.6097], ["O", 0.4975, 0.1679, 0.6429], ["Si", 0.448, 0.2407, 0.8975], ["Si", 0.6401, 0.702, 0.6318], ["Si", 0.1922, 0.4663, 0.1406], ["O", 0.1408, 0.759, 0.1412], ["O", 0.6518, 0.8514, 0.1788], ["O", 0.5446, 0.6654, 0.1136], ["O", 0.8891, 0.0639, 0.2584], ["O", 0.9476, 0.9702, 0.8562], ["O", 0.4361, 0.555, 0.8827], ["Si", 0.0541, 0.6799, 0.0738], ["O", 0.3836, 0.2651, 0.016], ["O", 0.1234, 0.5033, 0.484], ["O", 0.0127, 0.8372, 0.561], ["Si", 0.5554, 0.8808, 0.6313], ["O", 0.9431, 0.2644, 0.2009], ["Si", 0.8626, 0.3701, 0.6791], ["N", 0.0629, 0.6974, 0.9316], ["O", 0.4785, 0.1061, 0.9026], ["Si", 0.634, 0.332, 0.014], ["N", 0.4923, 0.9154, 0.7524], ["N", 0.1494, 0.9114, 0.9698], ["O", 0.8522, 0.8585, 0.2766], ["Si", 0.7637, 0.3092, 0.4658], ["Si", 0.5422, 0.0119, 0.4085], ["Si", 0.5978, 0.5487, 0.1573], ["Si", 0.3335, 0.0324, 0.2644], ["O", 0.6013, 0.6469, 0.7535], ["O", 0.3242, 0.4836, 0.3714], ["O", 0.0291, 0.1808, 0.3858], ["Si", 0.3188, 0.6154, 0.8378], ["O", 0.1481, 0.1789, 0.2057], ["Si", 0.1594, 0.1901, 0.3401], ["Si", 0.8079, 0.6181, 0.0727], ["O", 0.0439, 0.9351, 0.3686], ["O", 0.523, 0.4611, 0.6776], ["O", 0.6598, 0.9586, 0.3624], ["O", 0.5649, 0.31, 0.8974], ["N", 0.9174, 0.6175, 0.4734], ["O", 0.4351, 0.9709, 0.3326], ["Si", 0.5215, 0.239, 0.5234], ["Si", 0.0876, 0.5575, 0.9032], ["O", 0.1784, 0.3493, 0.0771], ["O", 0.929, 0.6636, 0.1227], ["O", 0.199, 0.308, 0.3936], ["O", 0.5804, 0.2422, 0.1074], ["O", 0.1135, 0.55, 0.0587], ["Ta", 0.5474, 0.9636, 0.8839], ["O", 0.7976, 0.2205, 0.3688], ["Si", 0.4449, 0.2363, 0.1358], ["O", 0.5297, 0.9716, 0.536], ["Si", 0.3741, 0.2314, 0.66], ["O", 0.5935, 0.454, 0.0625], ["O", 0.7899, 0.432, 0.4099], ["Ta", 0.8149, 0.9183, 0.7609], ["O", 0.0593, 0.6393, 0.6505], ["O", 0.9867, 0.4857, 0.8647], ["O", 0.3993, 0.1164, 0.179], ["O", 0.1494, 0.0528, 0.7959], ["O", 0.9057, 0.7854, 0.7403], ["Si", 0.1595, 0.7949, 0.8851], ["O", 0.0292, 0.9399, 0.1542], ["O", 0.2519, 0.1753, 0.6443], ["Si", 0.6169, 0.7736, 0.0742], ["O", 0.3214, 0.5072, 0.1533], ["Si", 0.0686, 0.0143, 0.9], ["O", 0.256, 0.0943, 0.3611], ["O", 0.5416, 0.1503, 0.4196], ["O", 0.5361, 0.8463, 0.9928], ["O", 0.4122, 0.3254, 0.2343], ["O", 0.8244, 0.5234, 0.9803], ["Si", 0.7169, 0.8518, 0.2981], ["Si", 0.4896, 0.5688, 0.7543], ["Si", 0.1929, 0.4434, 0.3853], ["Si", 0.1415, 0.1023, 0.6698], ["O", 0.2101, 0.5329, 0.8519], ["Si", 0.0255, 0.7681, 0.6768], ["O", 0.8186, 0.0599, 0.6916], ["N", 0.6738, 0.5875, 0.5472], ["O", 0.7449, 0.4379, 0.6837], ["O", 0.284, 0.7363, 0.8909], ["O", 0.3734, 0.2763, 0.7895], ["O", 0.7062, 0.9553, 0.8721], ["Ta", 0.7779, 0.5937, 0.4176], ["Si", 0.0305, 0.957, 0.5018], ["O", 0.5228, 0.5138, 0.2661], ["O", 0.0212, 0.168, 0.6662], ["Si", 0.8747, 0.4009, 0.928], ["O", 0.1267, 0.8194, 0.7549], ["O", 0.7645, 0.327, 0.9885]]}, "structure_after_r2scan": {"lattice_angstrom": [[11.477, 0.077, -0.139], [0.077, 12.209, -0.293], [-0.139, -0.293, 11.964]], "sites_fractional": [["N", 0.848, 0.263, 0.5778], ["Si", 0.1497, 0.9042, 0.1142], ["Ta", 0.0564, 0.2452, 0.0821], ["O", 0.0645, 0.1241, 0.9805], ["O", 0.8779, 0.3363, 0.8027], ["N", 0.627, 0.3377, 0.5146], ["O", 0.7075, 0.7262, 0.364], ["Si", 0.9071, 0.1741, 0.2997], ["O", 0.1344, 0.4737, 0.266], ["O", 0.2594, 0.961, 0.1795], ["N", 0.6913, 0.8392, 0.6492], ["O", 0.1388, 0.9941, 0.5703], ["O", 0.7362, 0.5734, 0.1788], ["O", 0.5111, 0.7567, 0.5708], ["O", 0.7295, 0.7236, 0.0272], ["Si", 0.6398, 0.4601, 0.5974], ["O", 0.367, 0.6256, 0.7123], ["O", 0.9682, 0.3512, 0.0156], ["O", 0.9756, 0.4443, 0.6242], ["O", 0.9223, 0.0421, 0.5092], ["Si", 0.9465, 0.9384, 0.2693], ["Si", 0.0153, 0.5502, 0.5571], ["Si", 0.4072, 0.459, 0.2646], ["O", 0.3957, 0.2941, 0.5513], ["Si", 0.8991, 0.1351, 0.6093], ["O", 0.5125, 0.1731, 0.6511], ["Si", 0.4412, 0.2311, 0.9007], ["Si", 0.6343, 0.7053, 0.6199], ["Si", 0.1938, 0.4682, 0.144], ["O", 0.1453, 0.7718, 0.1411], ["O", 0.6314, 0.8425, 0.19], ["O", 0.5352, 0.661, 0.1095], ["O", 0.872, 0.0496, 0.2733], ["O", 0.9482, 0.9785, 0.844], ["O", 0.4541, 0.5716, 0.8822], ["Si", 0.0594, 0.6866, 0.0761], ["O", 0.3804, 0.2585, 0.0206], ["O", 0.1313, 0.5123, 0.4873], ["O", 0.9913, 0.8406, 0.5706], ["Si", 0.5412, 0.8791, 0.6265], ["O", 0.9319, 0.2319, 0.1842], ["Si", 0.8727, 0.3725, 0.6754], ["N", 0.0655, 0.6961, 0.9349], ["O", 0.4731, 0.1004, 0.9032], ["Si", 0.6328, 0.3332, 0.0113], ["N", 0.4816, 0.9091, 0.7513], ["N", 0.1438, 0.9129, 0.9704], ["O", 0.8471, 0.8472, 0.2674], ["Si", 0.7658, 0.3092, 0.4633], ["Si", 0.5431, 0.0087, 0.4165], ["Si", 0.5949, 0.5501, 0.1527], ["Si", 0.3401, 0.0429, 0.2605], ["O", 0.6062, 0.658, 0.7433], ["O", 0.3341, 0.4814, 0.3775], ["O", 0.029, 0.1782, 0.3743], ["Si", 0.3269, 0.6229, 0.8423], ["O", 0.1586, 0.2013, 0.2024], ["Si", 0.1618, 0.2011, 0.3367], ["Si", 0.8078, 0.6213, 0.0703], ["O", 0.0383, 0.9186, 0.3726], ["O", 0.5275, 0.4674, 0.6779], ["O", 0.6635, 0.9469, 0.3786], ["O", 0.5587, 0.3012, 0.8975], ["N", 0.9147, 0.6103, 0.473], ["O", 0.439, 0.9754, 0.3276], ["Si", 0.527, 0.2375, 0.5316], ["Si", 0.0969, 0.5589, 0.9112], ["O", 0.1787, 0.356, 0.0745], ["O", 0.9324, 0.6669, 0.1233], ["O", 0.1946, 0.3163, 0.3995], ["O", 0.5901, 0.2462, 0.105], ["O", 0.1226, 0.559, 0.0648], ["Ta", 0.5367, 0.9564, 0.8854], ["O", 0.793, 0.223, 0.3616], ["Si", 0.4521, 0.2377, 0.1376], ["O", 0.5107, 0.9695, 0.5377], ["Si", 0.3774, 0.2225, 0.664], ["O", 0.584, 0.4515, 0.0613], ["O", 0.7894, 0.4281, 0.4113], ["Ta", 0.808, 0.9245, 0.7517], ["O", 0.0522, 0.6438, 0.6534], ["O", 0.9982, 0.4807, 0.8732], ["O", 0.4128, 0.1217, 0.1823], ["O", 0.1628, 0.0448, 0.7966], ["O", 0.8939, 0.7871, 0.7473], ["Si", 0.1566, 0.7947, 0.8879], ["O", 0.0249, 0.9471, 0.1595], ["O", 0.2614, 0.1532, 0.6385], ["Si", 0.6048, 0.7696, 0.0768], ["O", 0.3275, 0.5069, 0.1613], ["Si", 0.0737, 0.0154, 0.8949], ["O", 0.2606, 0.1067, 0.356], ["O", 0.5512, 0.1431, 0.4322], ["O", 0.5304, 0.8429, 0.9919], ["O", 0.4227, 0.3288, 0.2368], ["O", 0.8228, 0.5293, 0.9733], ["Si", 0.7111, 0.8416, 0.3033], ["Si", 0.4967, 0.5778, 0.7515], ["Si", 0.1974, 0.4472, 0.3883], ["Si", 0.1484, 0.0877, 0.6712], ["O", 0.2228, 0.5369, 0.8598], ["Si", 0.0145, 0.7695, 0.6806], ["O", 0.8117, 0.0618, 0.6832], ["N", 0.6658, 0.5867, 0.5388], ["O", 0.7559, 0.4475, 0.6734], ["O", 0.2882, 0.7418, 0.8952], ["O", 0.3623, 0.2653, 0.7937], ["O", 0.6992, 0.9572, 0.8647], ["Ta", 0.7729, 0.5862, 0.4114], ["Si", 0.0242, 0.948, 0.5044], ["O", 0.5334, 0.5185, 0.2682], ["O", 0.0259, 0.1572, 0.671], ["Si", 0.8782, 0.4063, 0.9265], ["O", 0.1219, 0.818, 0.7594], ["O", 0.7645, 0.3363, 0.9792]]}, "run_times": ["r²SCAN and HSE06 on the channel's crystal in our DFT code (8 atoms): 52 s on 16 vCPUs (AMD EPYC).", "melt, quench and vibrations of the glass with PET-MAD, 6 runs (115 atoms): 2,370 to 4,252 s each on 4 vCPUs (AMD EPYC).", "r²SCAN relaxation of the glass in our DFT code, 6 runs (115 atoms): 132 to 365 s each on 16 vCPUs (AMD EPYC, Intel Xeon).", "levels of the glass in our DFT code, once with HSE06 and twice with dielectric-dependent PBE0, 6 runs (115 atoms): 312 to 806 s each on 16 vCPUs (AMD EPYC, Intel Xeon).", "melt and quench of the insulator on the channel with PET-MAD, 10 runs (271 atoms): 1,083 to 1,576 s each on 16 vCPUs (AMD EPYC).", "r²SCAN relaxation of the stack in our DFT code, 10 runs (271 atoms): 432 to 842 s each on 16 vCPUs (AMD EPYC, Intel Xeon)."]}